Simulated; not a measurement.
{"formula": "BaTeO4", "space_group": "P2_1/c", "property": "phonon spectrum", "method": {"name": "harmonic phonons by finite displacements in r²SCAN", "program": "The DFT code for the forces and phonopy 4.13 for the interpolation, with our own scripts for the force constants and sums", "known_error": "In our tests of r²SCAN on insulators without moments, the highest optical frequency at Γ, without any longitudinal shift, was typically 1.3% from the measured one (91 crystals) and the entropy at 298 K 1.2% (62), with nine in ten within about 6 and 4%, but one soft polar mode was 30% too low."}, "notes": ["The force constants are from frozen waves at 8 distinct wavevectors, on a superlattice that is at least 10 Å across.", "The LO–TO splitting is from Born charges and ε∞ found by perturbation theory with r²SCAN.", "The optical frequencies at Γ are without the shift of the longitudinal modes.", "The sums over the modes are given whether or not the crystal survives to each temperature, and leave out anharmonicity and thermal expansion.", "An instability between the calculated wavevectors could be missed, as could a weak one to a uniform strain.", "The Debye temperature is that of a Debye spectrum with the same mean frequency, and can lie far from the usual one, which rests on the sound waves.", "The dispersion's lines are in the reciprocal axes of the conventional cell, and run from Γ up to the wave that doubles the primitive cell. A point with * is interpolated, which is least sure for the lowest branches, and can make a real mode imaginary. At ζ = 0 the longitudinal modes have their shift for that direction.", "Wavevectors q are in the reciprocal axes of the conventional cell.", "The values leave out spin–orbit coupling.", "The remaining notes are on the crystal's structure and ground state.", "The gap in r²SCAN is typically 20 to 30% too narrow, by our tests."], "values": {"has_imaginary_modes": false, "highest_frequency_cm-1": 780, "optical_frequencies_at_gamma_cm-1": [43, 43, 46, 58, 76, 76, 87, 88, 96, 103, 106, 110, 119, 123, 123, 126, 129, 182, 186, 188, 191, 197, 199, 215, 218, 218, 221, 239, 241, 249, 252, 280, 280, 304, 309, 333, 334, 354, 355, 375, 387, 405, 413, 420, 435, 509, 509, 518, 524, 534, 545, 547, 548, 572, 578, 632, 646, 648, 663, 675, 675, 697, 700, 704, 707, 740, 770, 773, 774], "highest_longitudinal_frequency_at_gamma_cm-1": 780, "frequencies_at_zone_boundary_cm-1": {"q = (0, 0, 1/2)": [21, 21, 29, 29, 54, 54, 61, 61, 82, 82, 86, 86, 100, 100, 119, 119, 124, 124, 148, 148, 184, 184, 190, 190, 198, 198, 216, 216, 220, 220, 240, 240, 252, 252, 280, 280, 306, 306, 334, 334, 355, 355, 389, 389, 409, 409, 440, 440, 509, 509, 521, 521, 546, 546, 548, 548, 578, 578, 647, 647, 664, 664, 675, 675, 699, 699, 706, 706, 771, 771, 776, 776], "q = (1/2, 0, 0)": [35, 49, 59, 61, 69, 70, 70, 76, 81, 85, 88, 95, 101, 103, 103, 112, 122, 141, 143, 145, 177, 186, 186, 190, 192, 193, 213, 217, 219, 223, 239, 240, 253, 253, 283, 283, 303, 305, 341, 343, 352, 352, 381, 386, 403, 410, 415, 427, 509, 510, 516, 518, 529, 532, 556, 558, 594, 598, 630, 639, 644, 646, 677, 678, 718, 726, 731, 733, 741, 765, 767, 770], "q = (1/2, 0, 1/2)": [50, 50, 58, 58, 70, 70, 73, 73, 81, 81, 92, 92, 97, 97, 112, 112, 128, 128, 147, 147, 180, 180, 190, 190, 193, 193, 215, 215, 221, 221, 240, 240, 253, 253, 283, 283, 304, 304, 342, 342, 352, 352, 384, 384, 405, 405, 422, 422, 510, 510, 517, 517, 530, 530, 557, 557, 597, 597, 634, 634, 646, 646, 677, 677, 723, 723, 729, 729, 755, 755, 770, 770], "q = (0, 1/2, 0)": [55, 55, 64, 64, 74, 74, 78, 78, 89, 89, 92, 92, 104, 104, 116, 116, 136, 136, 155, 155, 172, 172, 181, 181, 200, 200, 223, 223, 227, 227, 245, 245, 260, 260, 275, 275, 300, 300, 304, 304, 380, 380, 384, 384, 413, 413, 426, 426, 525, 525, 538, 538, 548, 548, 555, 555, 607, 607, 626, 626, 651, 651, 671, 671, 708, 708, 717, 717, 751, 751, 761, 761], "q = (1/2, 1/2, 1/2)": [55, 55, 59, 59, 69, 69, 76, 76, 91, 91, 92, 92, 102, 102, 113, 113, 140, 140, 150, 150, 167, 167, 186, 186, 198, 198, 224, 224, 226, 226, 241, 241, 267, 267, 274, 274, 297, 297, 297, 297, 381, 381, 383, 383, 415, 415, 422, 422, 529, 529, 529, 529, 560, 560, 562, 562, 601, 601, 612, 612, 656, 656, 672, 672, 706, 706, 710, 710, 754, 754, 760, 760], "q = (0, 1/2, 1/2)": [57, 57, 60, 60, 78, 78, 80, 80, 85, 85, 94, 94, 108, 108, 110, 110, 136, 136, 155, 155, 172, 172, 180, 180, 200, 200, 223, 223, 227, 227, 244, 244, 262, 262, 275, 275, 301, 301, 302, 302, 382, 382, 382, 382, 416, 416, 423, 423, 531, 531, 533, 533, 548, 548, 555, 555, 609, 609, 625, 625, 651, 651, 671, 671, 708, 708, 717, 717, 752, 752, 760, 760], "q = (1/2, 1/2, 0)": [57, 57, 58, 58, 68, 68, 77, 77, 86, 86, 96, 96, 103, 103, 113, 113, 140, 140, 150, 150, 167, 167, 186, 186, 198, 198, 222, 222, 228, 228, 241, 241, 266, 266, 274, 274, 296, 296, 298, 298, 380, 380, 383, 383, 413, 413, 423, 423, 529, 529, 529, 529, 560, 560, 562, 562, 600, 600, 612, 612, 656, 656, 672, 672, 706, 706, 710, 710, 754, 754, 760, 760]}, "dispersion_cm-1": {"(ζ, 0, 0)": {"ζ = 0": [0, 0, 0, 43, 43, 46, 58, 76, 77, 87, 89, 96, 103, 106, 117, 119, 123, 123, 129, 143, 182, 186, 188, 191, 199, 202, 215, 218, 221, 228, 239, 241, 249, 252, 280, 280, 304, 309, 334, 335, 354, 355, 383, 387, 405, 413, 435, 435, 509, 509, 518, 524, 544, 545, 547, 548, 578, 589, 642, 646, 648, 663, 675, 675, 700, 704, 707, 740, 751, 770, 773, 774], "ζ = 1/4*": [29, 36, 46, 49, 62, 63, 68, 73, 79, 80, 85, 88, 100, 102, 111, 113, 124, 132, 143, 146, 180, 186, 188, 191, 194, 198, 215, 218, 221, 226, 239, 241, 251, 252, 281, 282, 304, 306, 338, 340, 353, 354, 385, 386, 404, 412, 419, 431, 509, 510, 517, 517, 536, 539, 554, 554, 592, 592, 640, 642, 646, 647, 676, 677, 710, 715, 716, 740, 747, 767, 771, 773], "ζ = 1/2": [35, 49, 59, 61, 69, 70, 70, 76, 81, 85, 88, 95, 101, 103, 103, 112, 122, 141, 143, 145, 177, 186, 186, 190, 192, 193, 213, 217, 219, 223, 239, 240, 253, 253, 283, 283, 303, 305, 341, 343, 352, 352, 381, 386, 403, 410, 415, 427, 509, 510, 516, 518, 529, 532, 556, 558, 594, 598, 630, 639, 644, 646, 677, 678, 718, 726, 731, 733, 741, 765, 767, 770]}, "(0, ζ, 0)": {"ζ = 0": [0, 0, 0, 43, 43, 46, 58, 77, 87, 88, 92, 96, 103, 106, 110, 119, 123, 123, 126, 129, 182, 186, 188, 191, 197, 199, 216, 218, 218, 221, 239, 241, 252, 278, 280, 280, 304, 309, 333, 354, 355, 375, 386, 390, 405, 420, 431, 435, 509, 518, 524, 533, 534, 545, 547, 554, 572, 632, 632, 646, 648, 663, 675, 675, 697, 700, 707, 725, 740, 770, 773, 775], "ζ = 1/4*": [38, 40, 48, 58, 65, 71, 73, 74, 85, 91, 92, 97, 103, 105, 113, 115, 122, 126, 136, 139, 176, 183, 188, 188, 193, 202, 210, 213, 226, 228, 244, 244, 258, 267, 281, 285, 303, 303, 321, 327, 361, 381, 383, 392, 410, 421, 424, 431, 517, 519, 533, 542, 543, 547, 549, 555, 584, 625, 629, 639, 649, 651, 673, 674, 701, 706, 708, 724, 743, 761, 766, 770], "ζ = 1/2": [55, 55, 64, 64, 74, 74, 78, 78, 89, 89, 92, 92, 104, 104, 116, 116, 136, 136, 155, 155, 172, 172, 181, 181, 200, 200, 223, 223, 227, 227, 245, 245, 260, 260, 275, 275, 300, 300, 304, 304, 380, 380, 384, 384, 413, 413, 426, 426, 525, 525, 538, 538, 548, 548, 555, 555, 607, 607, 626, 626, 651, 651, 671, 671, 708, 708, 717, 717, 751, 751, 761, 761]}, "(0, 0, ζ)": {"ζ = 0": [0, 0, 0, 43, 44, 46, 58, 76, 77, 87, 89, 96, 103, 106, 113, 119, 123, 123, 129, 159, 182, 186, 188, 191, 197, 199, 215, 218, 218, 221, 239, 241, 249, 253, 280, 280, 304, 309, 334, 334, 354, 355, 387, 391, 405, 413, 435, 445, 509, 511, 518, 524, 545, 547, 548, 548, 578, 578, 646, 648, 663, 664, 675, 675, 697, 700, 704, 707, 770, 773, 774, 777], "ζ = 1/4*": [11, 13, 28, 37, 38, 50, 60, 76, 79, 86, 87, 88, 99, 103, 115, 120, 123, 125, 135, 156, 183, 185, 188, 191, 197, 199, 216, 217, 219, 221, 239, 240, 250, 253, 280, 280, 305, 308, 334, 334, 354, 355, 387, 391, 406, 411, 437, 444, 509, 510, 519, 523, 545, 547, 548, 548, 578, 578, 646, 648, 664, 664, 675, 675, 698, 700, 705, 706, 770, 772, 775, 776], "ζ = 1/2": [21, 21, 29, 29, 54, 54, 61, 61, 82, 82, 86, 86, 100, 100, 119, 119, 124, 124, 148, 148, 184, 184, 190, 190, 198, 198, 216, 216, 220, 220, 240, 240, 252, 252, 280, 280, 306, 306, 334, 334, 355, 355, 389, 389, 409, 409, 440, 440, 509, 509, 521, 521, 546, 546, 548, 548, 578, 578, 647, 647, 664, 664, 675, 675, 699, 699, 706, 706, 771, 771, 776, 776]}}, "density_of_states": {"bin_width_cm-1": 40, "percent_of_modes": [1, 10, 11, 6, 8, 6, 6, 6, 3, 4, 6, 0, 2, 9, 2, 3, 6, 4, 3, 3]}, "mean_frequency_cm-1": 349, "mean_frequency_by_element_cm-1": {"Ba": 97, "Te": 248, "O": 437}, "debye_temperature_of_the_mean_frequency_K": 669, "widest_gap_cm-1": 60, "branch_groups": [{"branches": 20, "range_cm-1": [0, 160], "kinetic_energy_percent": {"Ba": 58, "Te": 25, "O": 18}}, {"branches": 10, "range_cm-1": [167, 230], "kinetic_energy_percent": {"O": 75, "Te": 22}}, {"branches": 6, "range_cm-1": [239, 286], "kinetic_energy_percent": {"O": 72, "Te": 26}}, {"branches": 8, "range_cm-1": [295, 393], "kinetic_energy_percent": {"O": 82, "Te": 18}}, {"branches": 4, "range_cm-1": [403, 449], "kinetic_energy_percent": {"O": 95}}, {"branches": 8, "range_cm-1": [509, 564], "kinetic_energy_percent": {"O": 94}}, {"branches": 8, "range_cm-1": [572, 678], "kinetic_energy_percent": {"O": 94}}, {"branches": 8, "range_cm-1": [697, 780], "kinetic_energy_percent": {"O": 91}}], "zero_point_energy_meV_per_atom": 64.9, "vibrational_free_energy_meV_per_atom": {"50 K": 64, "100 K": 62, "200 K": 50, "298 K": 30, "600 K": -66, "1000 K": -249}, "vibrational_entropy_J_per_K_mol_atoms": {"50 K": 2.6, "100 K": 7.3, "200 K": 15.7, "298 K": 22.7, "600 K": 37.6, "1000 K": 49.7}, "isochoric_heat_capacity_J_per_K_mol_atoms": {"50 K": 4.5, "100 K": 9.2, "200 K": 15.4, "298 K": 19.1, "600 K": 23.1, "1000 K": 24.2}, "isochoric_specific_heat_at_298_K_J_per_g_K": 0.348, "mean_on_site_force_constant_N_per_m": {"Ba": 93, "Te": 739, "O": 221}, "rms_displacement_along_one_axis_at_298_K_Å": {"Ba": 0.098, "Te": 0.079, "O": 0.107}, "rms_displacement_along_one_axis_at_0_K_Å": {"Ba": 0.039, "Te": 0.032, "O": 0.06}, "rms_displacement_by_axis_at_298_K_Å": {"Ba": {"a": 0.09, "b": 0.109, "c": 0.097}, "Te": {"a": 0.086, "b": 0.07, "c": 0.084}, "O": {"a": 0.11, "b": 0.106, "c": 0.108}}}, "structure": {"cell": {"a": 5.957, "b": 5.045, "c": 14.485, "beta": 110.81}, "sites": [["Ba", "4e", 0.1523, 0.1885, 0.1619], ["Te", "4e", 0.4163, 0.2492, 0.4329], ["O", "4e", 0.1089, 0.1438, 0.3529], ["O", "4e", 0.286, 0.5687, 0.4744], ["O", "4e", 0.3912, 0.0746, 0.5537], ["O", "4e", 0.4911, 0.1303, 0.827]], "relaxed_in": "r²SCAN", "starting_structure": "a measured one from the Crystallography Open Database"}, "ground_state": {"method": "r²SCAN", "program": "dft", "energy_above_hull_meV_per_atom": 0, "magnetic_order": "none"}, "notes_on_the_results": {"notes": ["The zone's boundary is listed only where a wave doubles the cell. The softest mode there has 47% of its kinetic energy on Ba, 33% on Te and 19% on O."]}, "run_times": {"this_property": ["r²SCAN single point, 163 runs: from 11 s (24 atoms, 64 k-points) to 53 s (48 atoms, 32 k-points) on 16 vCPUs (AMD EPYC), summing to 81 min.", "r²SCAN DFPT permittivity and Born charges with their ground state (24 atoms, 24 k-points, further k-points of its own for the field's response): 28 s on 16 vCPUs (AMD EPYC).", "phonopy, phonon spectrum and thermal properties from given force constants (24 atoms): 14 s on 4 vCPUs (Intel Xeon).", "phonopy, phonon density of states from given force constants (24 atoms): 4 s on 4 vCPUs (Intel Xeon).", "phonopy, phonon dispersion from given force constants (24 atoms): 2 s on 4 vCPUs (Intel Xeon).", "Together these used 22 vCPU-hours."]}}